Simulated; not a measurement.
{"formula": "Zn2Pd3O8", "space_group": "C2/m", "property": "large polarons", "method": {"name": "r²SCAN, by Fröhlich's model and Feynman's solution of it, from the band masses, the Born charges and the vibrations at Γ", "program": "dft", "known_error": "In our tests on six simple semiconductors and halides, the electrons' coupling lay within 20% of the value that follows from measurements in five (listed by Devreese, arXiv:cond-mat/0004497) and was half of it in CuCl (whose measured phonon we took from memory), and holes, edges of d or f bands and compounds of Pb, Bi or Po weren't tested."}, "notes": ["Masses are in electron masses, at the polar phonons' energy from each band edge, and α is the Fröhlich coupling. The model leaves out short-range forces, which can trap a carrier whatever its α.", "Here k is in the reciprocal vectors of the cell that is given.", "The remaining notes are on the crystal's structure and ground state.", "The gap of an oxide of Zn, Cd, In or tetravalent Sn in r²SCAN is often half the real one."], "caution": "Some of these results are doubtful; see the notes after them.", "values": {"electron_frohlich_coupling": null, "electron_polaron_binding_meV": null, "electron_polaron_mass_m_e": null, "hole_frohlich_coupling": 1.56, "hole_polaron_binding_meV": 76, "hole_polaron_mass_m_e": 3.7, "mean_longitudinal_polar_phonon_meV": 49}, "structure": {"cell": {"a": 9.688, "b": 5.918, "c": 5.197, "beta": 101.11}, "sites": [["Zn", "4i", 0.3002, 0, 0.9148], ["Pd", "2a", 0, 0, 0], ["Pd", "4h", 0, 0.2513, 0.5], ["O", "4i", 0.1063, 0, 0.3675], ["O", "4i", 0.3905, 0, 0.6129], ["O", "8j", 0.1224, 0.2279, 0.8611]], "relaxed_in": "r²SCAN", "starting_structure": "a calculated one from the Alexandria database"}, "ground_state": {"method": "r²SCAN", "program": "dft", "energy_above_hull_meV_per_atom": 28, "magnetic_order": "none"}, "notes_on_the_results": {"notes": ["ε∞ is 7.98 and ε₀ is 13.1, and 1/ε∞ − 1/ε₀, as a mean over directions, is 0.0502. The longitudinal polar modes that screen most lie between 21 and 84 meV. One mean stands for them only roughly.", "Electrons, at a point near k = (0.59, 0, −0.41): the conductivity mass is 1.1, and α uses ⟨√m⟩² = 1.3. Summed over the polar modes, α is 0.99, and with a mean phonon of 49 meV the length √(ħ/2mω) is 7.9 Å. The polaron is bound by 48.5 meV, and its mass is 1.4. With the band's anisotropy, the coupling is taken to add to the polaron's mass as α = 1.11 would in a round band. By direction and band, the masses run from about 0.65 to 2.3 or more, so one mass stands for them only roughly. None of these numbers for the electrons counts as a value, since in r²SCAN another valley at a point near k = (0.31, 0.49, 0.3), or a flat stretch of the band, lies within 0.05 eV of their edge, and the model leaves that out.", "Holes, at the zone-boundary point k = (1, 0, 0): the conductivity mass is 2.7, and α uses ⟨√m⟩² = 3.0. Summed over the polar modes, α is 1.56, and with a mean phonon of 48 meV the length √(ħ/2mω) is 5.1 Å. The polaron is bound by 76.3 meV, and its mass is 3.7. By direction and band, the masses run from about 1.5 to 5.1 or more, so one mass stands for them only roughly. So heavy a carrier, with so short a length, may really be a small polaron, which this model doesn't describe. Another valley at a point near k = (0.82, 0, 0.35), 0.08 eV further from the gap, is left out.", "With so narrow a calculated gap, ε∞ and a light band's mass can be far off, and the polarons' values with them."]}, "run_times": {"this_property": ["r²SCAN DFPT Γ-point phonons, permittivity and Born charges with their ground state (13 atoms, 180 k-points, further k-points of its own for the field's response): 61 s on 16 vCPUs (AMD EPYC).", "r²SCAN single point with band energies, 2 runs (13 atoms, 64 k-points): 5 s (bands at 197 k-points) and 8 s (bands at 105 k-points) on 16 vCPUs (AMD EPYC).", "r²SCAN single point with band energies, 5 runs (13 atoms, 64 k-points): from 5 s (bands at 11 k-points) to 7 s (bands at 30 k-points) on 4 vCPUs (AMD EPYC), summing to 30 s.", "Together these used 22 vCPU-minutes."]}}